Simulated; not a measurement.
{"material": "amorphous Si₂N₂O", "defect": "Nb in place of Si", "method": "These results are calculated by density functional theory, in the hybrid HSE06 unless a key names another functional. The film is modelled by 6 periodic cells, with no surface, which were chosen from 32 for a low energy, a wide gap and few dangling bonds. First the learned potential PET-MAD-S 1.6 quenched 1 from the melt at about 60 K/ps, with springs to keep hot anions from pairing; learned NEP potentials quenched 5 from the melt at about 4 K/ps and a chosen density, with springs against gas molecules, and the learned PET-MAD-S 1.6 annealed those. r²SCAN then aged each by keeping whichever of over 100 local disturbances lowered it, and r²SCAN+rVV10 relaxed it to zero stress. Plain r²SCAN then relaxed its atoms once more. Each site is a random Si atom of a cell. The film only relaxes about the defect, and isn't melted or annealed with it, so an impurity that was there during growth may be bonded otherwise. Our plane-wave PAW DFT code relaxed each charge at fixed volume and spin, first in r²SCAN (500 eV) from distorted starts and from the neighbouring charges' structures, and then in HSE06 (450 eV) from the best of those, at the k-point (¼, ¼, ¼), with Γ too for the band edges. Spin–orbit coupling and zero-point motion are left out. Charged cells have Kumagai and Oba's correction, and vertical levels that of Gake et al., both in our own code, with the film's dielectric constants from perturbation theory in r²SCAN, at Γ in one to three of its cells.", "known_error": "In our tests, mostly on vacancies, H and main-group guests in oxides and nitrides, a site's thermodynamic level in HSE06 moved by 0.05 eV in VASP at the same structures (root mean square), by 0.2 in a cell four times as large, and by 0.2 with 60% more starts, which moved a mean of six sites by 0.1. Most hardly moved, and a few by 1 eV or more. Those starts moved HSE06's vertical levels by 0.4 eV, and formation energies in both HSE06 and r²SCAN by 0.2, apart from two sites in Si₃N₄. Where we compared them, HSE06's gaps of such cells lay from about 1.5 eV under measured ones (SiO₂ and AlN) to about 1 over (Nb₂O₅), so whether a level near an edge is in a real film's gap isn't settled.", "check_against_measurements": "We found no measured level of an identified defect in an amorphous nitride. In HSE06, eleven vertical levels in amorphous oxides were 0.9 eV from measured absorption, photoemission and detrapping energies (root mean square), which misses our bar of 0.6, though an absorption also has the attraction that these leave out. The error in a change was 1.2 eV, against 2.1 for predicting none. HSE06's thermodynamic levels in two silicate glasses failed against redox potentials in melts: under 80% of pairs were in order, and changes were worse than predicting none. A melt compensates each charge and these cells don't, and the errors follow the defect's charge, by about 1 eV for each unit.", "definitions": "A level is the Fermi level at which two relaxed charges are equal in energy, whatever barrier lies between them. A vertical level keeps the atoms of its first charge, and has no attraction between electron and hole. Each method's edges are its own highest filled and lowest empty levels of the same cell with nothing added. They can be tail states, and they and the film's own traps can lie on the miscoordinated atoms that a fast quench leaves. U is the level at which a charge gains an electron less that at which it loses one. It is given only at sites where every carrier is on or beside the defect, and the spin on the Nb changes in both steps with no bond between anions made or broken, so its mean needn't be the difference of the mean levels. A carrier counts as spread if under about half of it lies in a sphere of 15 atoms' volume. So small a cell can't hold a shallow, hydrogen-like state. A state with no unpaired electron is spin-restricted. Each method has its own state of each charge, which is the lowest that it found, except that one with a spread carrier has to be 0.7 eV lower to count, and one with a carrier trapped elsewhere 0.5 eV. Charges that weren't tried can be lower, as the film itself can trap further carriers. A bond is any contact within 0.45 Å of the covalent radii's sum that no third atom bridges at over 80°. Formation energies have the Fermi level at the method's own valence edge, and exchange atoms with bcc Nb and Si. They leave out what the glass itself gained, where undoing the defect shows a gain. If the Nb held all the change, its formal valence would be the charge plus 4. An atom's spin or share is that in its Voronoi cell.", "charges_tried": ["+1", "0", "−1"], "site": "1 of 6", "place_angstrom": [5.92, 6.76, 7.84], "bonds_of_the_Si_that_was_there_in_r2scan": "O at 1.63, N at 1.71, N at 1.76, N at 1.83 Å", "the_host_cells_atoms_by_number_of_bonds_in_r2scan": {"N": {"3": 44}, "O": {"2": 22}, "Si": {"4": 44}}, "structure_before_relaxing_made_from_the_r2scan_host": {"lattice_angstrom": [[11.022, -0.137, 0.061], [-0.137, 10.921, 0.035], [0.061, 0.035, 10.791]], "positions_angstrom": {"N1": [3.45, 0.89, 3.95], "N2": [7.99, 3.3, 9.17], "N3": [1.53, 9.65, 4.34], "N4": [6.12, 5.06, 7.89], "N5": [3.49, 0.44, 9.02], "N6": [10.26, 2.83, 3.14], "N7": [5.55, 7.4, 6.23], "N8": [6.37, 1.04, 4.39], "N9": [5.03, 4.61, 10.49], "N10": [3.64, 9.05, 10.58], "N11": [4.93, 0.68, 6.58], "N12": [4.88, 2.7, 8.5], "N13": [4.54, 2.79, 2.05], "N14": [6.62, 2.12, 0.44], "N15": [1.38, 8.79, 1.58], "N16": [0.16, 9.2, 6.72], "N17": [6.08, 4.74, 2.17], "N18": [4.64, 6.94, 9.14], "N19": [0.5, 1.02, 10.42], "N20": [4.67, 9.4, 4.94], "N21": [1.73, 7.89, 9.53], "N22": [10.86, 1.03, 7.78], "N23": [0.22, 6.28, 5.93], "N24": [6.95, 2.76, 6.6], "N25": [2.53, 2.38, 7.16], "N26": [7.3, 9.43, 4.46], "N27": [10.36, 9.59, 9.31], "N28": [8.84, 5.11, 7.34], "N29": [10.56, 7.89, 3.03], "N30": [3.05, 0.75, 0.91], "N31": [2.53, 7.8, 6.18], "N32": [8.3, 6.75, 2.13], "N33": [10.37, 7.36, 0.24], "N34": [9.1, 0.98, 10.05], "N35": [9.21, 7.87, 5.26], "N36": [0.75, 1.43, 5.12], "N37": [8.6, 5.72, 10.04], "N38": [2.05, 6.96, 3.7], "N39": [0.64, 3.85, 7.04], "N40": [9.26, 0.19, 4.24], "N41": [9.79, 4.44, 0.94], "N42": [3.1, 6.57, 0.95], "N43": [4.09, 9.12, 7.78], "N44": [10.11, 7.2, 8.21], "O45": [8.88, 10.09, 6.84], "O46": [9.87, 9.85, 1.2], "O47": [10.54, 3.34, 9.5], "O48": [2.37, 10.61, 6.56], "O49": [6.84, 0.93, 8.58], "O50": [6.06, 7.17, 3.55], "O51": [3.49, 4.93, 3.18], "O52": [5.25, 3.57, 4.64], "O53": [3.29, 4.76, 8.22], "O54": [2.64, 5.07, 5.75], "O55": [0.96, 5.16, 2.22], "O56": [7.74, 3.3, 3.99], "O57": [2.48, 2.73, 9.91], "O58": [1.22, 2.88, 1.32], "O59": [0.76, 0.7, 2.84], "O60": [7.61, 0.08, 2.02], "O61": [5.17, 0.2, 2.26], "O62": [9.73, 3.52, 5.61], "O63": [5.55, 10.76, 10.72], "O64": [5.86, 6.99, 0.84], "O65": [9.43, 5.41, 3.97], "O66": [7.38, 7.38, 8.23], "Si67": [9.25, 3.81, 4.11], "Si68": [10.39, 4.69, 6.56], "Si69": [5.65, 3.52, 0.91], "Si70": [5.9, 1.73, 7.52], "Si71": [6.59, 2.67, 4.93], "Si72": [6.59, 6.4, 2.18], "Si73": [6.31, 0.56, 1.16], "Si74": [4.82, 4.06, 3.15], "Si75": [1.79, 0.45, 4.12], "Si76": [10.37, 7.54, 6.53], "Si77": [-0.01, 8.1, 9.4], "Si78": [3.89, 10.71, 10.58], "Si79": [7.62, 0.06, 3.66], "Si80": [3.29, 2.1, 8.67], "Si81": [8.79, 9.6, 5.28], "Si82": [3.92, 1.23, 2.32], "Si83": [9.26, 6.14, 0.75], "Si84": [4.81, 4.37, 8.78], "Si85": [4.87, 0.24, 4.88], "Si86": [9.22, 4.12, 10.12], "Si87": [6.03, 8.3, 4.73], "Si88": [10.08, 10.69, 10.61], "Si89": [1.87, 6.44, 5.35], "Si90": [4.15, 8.36, 6.25], "Si91": [1.65, 9.28, 5.99], "Si92": [9.28, 7.0, 3.66], "Si93": [0.86, 2.12, 6.69], "Si94": [7.5, 4.04, 7.65], "Si95": [10.61, 1.26, 3.86], "Si96": [2.34, 4.12, 7.06], "Si97": [3.67, 10.72, 7.55], "Si98": [4.69, 6.29, 10.82], "Si99": [10.53, 1.73, 9.34], "Si100": [10.69, 8.48, 1.47], "Si101": [2.33, 8.04, 0.41], "Si102": [8.66, 6.42, 8.5], "Si103": [7.6, 1.76, 9.76], "Si104": [0.05, 3.86, 1.82], "Si105": [10.28, 10.24, 7.7], "Si106": [1.23, 8.39, 3.25], "Si107": [1.76, 1.75, 0.3], "Si108": [2.42, 5.86, 2.42], "Si109": [3.47, 8.23, 9.07], "Nb110": [5.92, 6.76, 7.84]}}, "gap_in_hse06_ev": 5.14, "gap_in_r2scan_ev": 4.16, "levels": [{"charges": "+1/0", "above_valence_edge_in_hse06_ev": 2.59, "below_conduction_edge_in_hse06_ev": 2.55, "above_valence_edge_in_r2scan_ev": 2.07}, {"charges": "0/−1", "above_valence_edge_in_hse06_ev": 4.27, "below_conduction_edge_in_hse06_ev": 0.86, "above_valence_edge_in_r2scan_ev": 3.53}], "vertical_levels": [{"from_charge": "+1", "to_charge": "0", "above_valence_edge_in_hse06_ev": 3.39, "below_conduction_edge_in_hse06_ev": 1.74}, {"from_charge": "0", "to_charge": "+1", "above_valence_edge_in_hse06_ev": 1.78, "below_conduction_edge_in_hse06_ev": 3.35}, {"from_charge": "0", "to_charge": "−1", "above_valence_edge_in_hse06_ev": 5.12, "below_conduction_edge_in_hse06_ev": 0.01}, {"from_charge": "−1", "to_charge": "0", "above_valence_edge_in_hse06_ev": 3.41, "below_conduction_edge_in_hse06_ev": 1.73}], "u_by_charge_in_hse06_ev": {"0": 1.68}, "states_in_hse06": [{"charge": "+1", "unpaired_electrons": 0, "lowest_of_the_charges_tried_at_fermi_levels": "below 2.59 eV", "formation_energy_in_r2scan_ev": -0.7, "correction_included_in_hse06_ev": 0.43, "bonds_of_the_added_Nb": "O at 1.83, N at 1.91, N at 1.96, N at 1.98, N at 2.55 Å", "unpaired_electrons_tried_in_either_method": [0], "starts": {"HSE06": 1, "r²SCAN": 6}, "largest_force_ev_per_angstrom": 0.01, "relaxed_positions_of_atoms_that_moved_over_0.15_angstrom": {"N7": [5.53, 7.4, 5.97], "N18": [4.45, 6.88, 9.28], "N43": [4.23, 8.96, 7.76], "O48": [2.47, 10.51, 6.62], "O50": [6.01, 7.27, 3.37], "O66": [7.54, 7.47, 8.3], "Si87": [5.99, 8.38, 4.55], "Si90": [4.11, 8.38, 6.1], "Si97": [3.81, 10.62, 7.56], "Nb110": [5.83, 6.98, 7.86]}}, {"charge": "0", "unpaired_electrons": 1, "carriers": "on or beside the defect", "lowest_of_the_charges_tried_at_fermi_levels": "above 2.59 eV and below 4.27 eV", "formation_energy_in_r2scan_ev": 1.36, "bonds_of_the_added_Nb": "O at 1.91, N at 1.97, N at 1.99, N at 2.03, N at 2.63 Å", "atoms_with_most_spin": [{"atom": "Nb110", "spin": 0.76}], "unpaired_electrons_tried_in_either_method": [1], "starts": {"HSE06": 1, "r²SCAN": 10}, "largest_force_ev_per_angstrom": 0.049, "relaxed_positions_of_atoms_that_moved_over_0.15_angstrom": {"N7": [5.49, 7.38, 5.88], "N18": [4.43, 6.87, 9.27], "N43": [4.2, 9.02, 7.75], "O50": [6.0, 7.32, 3.3], "O66": [7.57, 7.53, 8.33], "Si87": [5.96, 8.38, 4.52], "Nb110": [5.83, 6.95, 7.79]}}, {"charge": "−1", "unpaired_electrons": 2, "carriers": "on or beside the defect", "lowest_of_the_charges_tried_at_fermi_levels": "above 4.27 eV", "formation_energy_in_r2scan_ev": 4.9, "correction_included_in_hse06_ev": 0.12, "bonds_of_the_added_Nb": "O at 1.95, N at 2.06, N at 2.09, N at 2.12, N at 2.58 Å", "atoms_with_most_spin": [{"atom": "Nb110", "spin": 1.48}], "other_minima": [{"uncorrected_energy_over_this_in_hse06_ev": 0.09, "unpaired_electrons": 0}], "unpaired_electrons_tried_in_either_method": [0, 2], "starts": {"HSE06": 3, "r²SCAN": 14}, "largest_force_ev_per_angstrom": 0.027, "relaxed_positions_of_atoms_that_moved_over_0.15_angstrom": {"N4": [6.2, 5.03, 8.02], "N7": [5.49, 7.36, 5.81], "N18": [4.33, 6.79, 9.27], "N20": [4.61, 9.5, 4.85], "N43": [4.2, 9.02, 7.75], "N44": [10.25, 7.11, 8.2], "O50": [5.98, 7.39, 3.22], "O64": [5.85, 6.9, 0.68], "O66": [7.68, 7.62, 8.35], "Si87": [5.93, 8.38, 4.51], "Si98": [4.57, 6.22, 10.85], "Nb110": [5.88, 7.06, 7.83]}}]}